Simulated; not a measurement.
{"subject": "Diffusion of one Co adatom on monolayer WS₂ under 3% of biaxial tension", "series": ["Adatoms on monolayer WS₂ under 3% of biaxial tension, in which the adatom changes", "Co adatoms on monolayer WS₂, under strain, in which the biaxial strain changes"], "substrate": "The cell has W₁₆S₃₂ and one adatom, in 13.06 × 13.06 Å at 60°, and is 18.6 Å high. The sheet is free-standing, with no atom held, and its unstrained r²SCAN+rVV10 lattice constant is 3.170 Å. The clean slab was relaxed in each semilocal method, also from one random shake, which found nothing lower by over 0.02 eV.", "method": {"r²SCAN+rVV10": "Plane-wave PAW in the DFT code, with a cutoff of 510 eV (the middle of a smooth one), 2 × 2 k-points centred on Γ, Gaussian smearing of 0.01 eV extrapolated to zero, and a dipole correction. Spin is collinear, with a free moment. Each site and saddle is converged to 0.03 eV/Å on DFT's own forces, and each saddle's DFT curvature along its path is negative or nearly zero, unless a doubt says otherwise. Forces had an SCF tolerance of 1e-6 eV an atom, which is looser than the default. Each energy had the default, and the program's search for lower electronic states.", "rev-vdW-DF2": "Converged in the same way at its own lattice constant (+0.1%), with a cutoff of 420 eV. Its points began at r²SCAN+rVV10's, and it had no search of its own for other sites or paths.", "PBEsol": "Converged in the same way at its own lattice constant (-0.8%), with a cutoff of 420 eV. Its points began at r²SCAN+rVV10's, and it had no search of its own for other sites or paths.", "HSE06+D3(BJ)": "Single points on r²SCAN+rVV10's structures, at 420 eV, with the search for lower electronic states. D3 has its published weights, under which its coefficients can jump along a path, so the barriers are HSE06's without it. Only each route's highest saddle was repeated.", "search": "The learned potential PET-OMat-S v1.0.0, corrected to this case's 27 r²SCAN+rVV10 points, proposed the structures. From 6 unlike places it found 2 sites and traced 2 paths between sites. Exchange with the surface's atoms isn't covered. Every energy here is DFT's, but which sites a saddle joins, and the stability of each point in other directions, rest on that corrected potential.", "left_out": "The energies have no zero-point or thermal part, and no spin–orbit coupling. The cell is neutral, and the surface has no defects but those named."}, "known_errors": ["Against 87 measured barriers on flat faces, mostly of metals, r²SCAN+rVV10's median error is 26% (0.08 eV), more often too high than too low, which misses our mark of 20%. Between cases that share an adatom or a substrate and differ by over 0.1 eV, it has the right order in 169 of 186 pairs, with a mean error of 47% of the mean difference. The measurements have errors too, and those of different laboratories sometimes differ severalfold. Only 9 of them aren't on metals (Ge(001), Si(001), TiO2(110), graphene), and there the median error is 31% (0.09 eV), or 26% in PBEsol.", "Against 26 measured adsorption energies of metal atoms, nearly all on metals, r²SCAN+rVV10's median error is 26% (0.53 eV; always guessing the measured median gives 15%), and it binds too strongly in 21. That misses our mark of 10%.", "A harder search from other starts, begun on another potential, was made for 10 random cases of this sort. It changed 1 of 8 barriers by over 0.03 eV (+0.03 eV), and 1 more had a value in only one of the searches. Rearranged structures are only met by chance, and it met one over 0.1 eV below the usual search's lowest in none of those cases. In one its lowest site was 0.4 eV (15%) higher.", "In 5 random cases on sheets, a wider cell changed barriers by a mean of 0.01 eV (2% of their mean size) and at most 0.02 eV, and adsorption energies by a mean of 0.03 eV (1% of their mean size) and at most 0.08 eV. In 1 case the larger cell gave no barrier."], "meanings": "An adsorption energy is from the clean slab and the free atom, and is negative where the atom binds. A barrier for hopping is the highest saddle on the lowest route that was found from the adatom's lowest site to a copy of it, less that site's energy. A structure counts as rearranged, and not as a site, if an atom of the slab has left its place, or if the adatom lies over 2 Å below where it would touch the slab from above (by covalent radii).", "energies_eV": {"barrier for hopping, in the easiest direction": {"r²SCAN+rVV10": 0.769, "rev-vdW-DF2": 0.791, "PBEsol": 0.875, "HSE06": 0.614}, "adsorption energy": {"r²SCAN+rVV10": -2.261, "rev-vdW-DF2": -2.603, "PBEsol": -3.254, "HSE06+D3(BJ)": -1.33}}, "agreement_between_methods": ["The barrier for hopping spans 0.261 eV among these 4 methods, or 34% of their mean size.", "The adsorption energy spans 1.924 eV among these 4 methods, or 81% of their mean size.", "They agree on the sign of each energy that more than one of them gives."], "rates_per_second": {"about": "At 25, 100, 250 and 400 °C, for crossing one copy of that saddle from the site that its barrier counts from, by transition-state theory with no tunnelling or recrossing. Every method takes r²SCAN+rVV10's prefactors, which treat the adatom alone, on a held slab, as a quantum harmonic oscillator. The prefactors haven't been checked against measurements, and an error of 0.1 eV in a barrier changes a rate 49-fold at 25 °C and 5.6-fold at 400 °C.", "hopping, in the easiest direction": {"prefactor": "4.5e12, 4.5e12, 4.4e12, 4.4e12 (from vibrations of 5.4, 5.5 and 7.2 THz at the site, and 6.0 and 8.1 THz across the saddle)", "r²SCAN+rVV10": "4.5e-1, 1.8e2, 1.7e5, 7.7e6", "rev-vdW-DF2": "1.9e-1, 9.2e1, 1.1e5, 5.3e6", "PBEsol": "7.2e-3, 6.8e0, 1.7e4, 1.2e6", "HSE06": "1.9e2, 2.3e4, 5.4e6, 1.1e8", "fastest_over_slowest": "2.6e4, 3.4e3, 3.3e2, 90"}}, "routes_in_r²SCAN+rVV10": {"barrier for hopping, in the easiest direction": "Routes of this height span the whole plane. On the corrected potential one of them has 2 moves, of 1.9 and 2.0 Å, and advances by (1.6, -2.8) Å."}, "sites_and_saddles_in_r²SCAN+rVV10": {"lowest site": {"place": "the site above W", "nearest_neighbours_A": "2 S at 2.12, 1 S at 2.19, 1 W at 2.50", "height_over_the_clean_slab's_outermost_atom_A": 0.95, "most_displaced_atom_of_the_slab": "S, by 0.08 Å", "adatom's_Bader_charge_e": 0.5, "adatom's_Hirshfeld_moment_muB": 1.17, "cell's_moment_muB": 1.0, "highest_filled_and_lowest_empty_level_at_the_sampled_k_points_from_the_vacuum_eV": {"r²SCAN+rVV10": [-4.76, -4.08], "HSE06+D3(BJ)": [-4.82, -3.74]}, "atoms_around_the_adatom_A": "Co 0.00 0.00 0.00; S 1.63 1.02 -0.89; S -0.07 -1.92 -0.89; S -1.72 1.00 -0.90; W -0.03 0.02 -2.50; S 3.21 -1.85 -0.94; S -0.05 3.81 -0.94; S -3.33 -1.86 -0.94; W 3.21 0.03 -2.48; W 1.58 -2.80 -2.48; W 1.58 2.88 -2.48; W -1.71 -2.81 -2.48; W -1.67 2.88 -2.48; W -3.33 0.01 -2.48"}, "saddle of the hop": {"energy_over_the_lowest_site_eV": 0.769, "place": "0.7 Å from a hexagon's centre", "nearest_neighbours_A": "2 S at 2.05, 1 S at 2.69, 1 W at 2.74", "height_over_the_clean_slab's_outermost_atom_A": 0.99, "most_displaced_atom_of_the_slab": "S, by 0.19 Å", "adatom's_Bader_charge_e": 0.53, "adatom's_Hirshfeld_moment_muB": 1.31, "cell's_moment_muB": 1.0, "highest_filled_and_lowest_empty_level_at_the_sampled_k_points_from_the_vacuum_eV": {"r²SCAN+rVV10": [-4.72, -3.95], "HSE06+D3(BJ)": [-4.68, -3.77]}, "adatom's_rough_share_of_the_motion_along_the_path": 0.93, "atoms_around_the_adatom_A": "Co 0.00 0.00 0.00; S 0.71 1.68 -0.93; S -1.09 -1.46 -0.93; S 2.17 -1.25 -0.96; W -1.01 0.58 -2.48; S -2.68 1.55 -0.99; W 2.23 0.65 -2.52; W 0.55 -2.26 -2.52"}, "other site 1": {"energy_over_the_lowest_site_eV": 0.247, "place": "a hexagon's centre", "nearest_neighbours_A": "3 S at 2.07, 3 W at 2.62", "height_over_the_clean_slab's_outermost_atom_A": 0.28, "most_displaced_atom_of_the_slab": "S, by 0.22 Å", "adatom's_Bader_charge_e": 0.3, "adatom's_Hirshfeld_moment_muB": 0.96, "cell's_moment_muB": 1.0, "highest_filled_and_lowest_empty_level_at_the_sampled_k_points_from_the_vacuum_eV": {"r²SCAN+rVV10": [-5.26, -4.29]}, "atoms_around_the_adatom_A": "Co 0.00 0.00 0.00; S -1.79 -1.03 -0.16; S 1.79 -1.03 -0.16; S 0.00 2.06 -0.16; W 1.70 0.98 -1.73; W 0.00 -1.97 -1.73; W -1.70 0.98 -1.74; S 1.61 -0.93 -3.25; S -1.61 -0.93 -3.25; S 0.00 1.86 -3.25; S 0.00 -3.84 -0.26; S 3.32 1.92 -0.26; S -3.33 1.92 -0.26"}}, "clean_surface": {"band_edges_on_a_Γ_centred_3x3_mesh_from_the_vacuum_eV": {"r²SCAN+rVV10": [-5.75, -4.52], "HSE06+D3(BJ)": [-5.95, -4.36]}, "the_same_at_the_k_points_of_the_adatom's_runs,_which_can_miss_the_edges": {"r²SCAN+rVV10": [-5.75, -4.23], "HSE06+D3(BJ)": [-5.95, -4.04]}}, "free_atom": {"moment_muB": {"r²SCAN+rVV10": 3.0, "rev-vdW-DF2": 3.0, "PBEsol": 3.0, "HSE06+D3(BJ)": 3.0}}, "run_times": ["r²SCAN+rVV10 scan of a sheet's lattice constant in the DFT code (3 atoms): 13 s on 8 vCPUs (AMD EPYC).", "r²SCAN+rVV10 relaxation of a clean slab (48 atoms): 110 s on 16 vCPUs (AMD EPYC).", "search for sites and paths on the learned potential PET-OMat-S v1.0.0 (49 atoms): 113 s on 8 vCPUs (AMD EPYC).", "r²SCAN+rVV10 single points that steer the search in the DFT code, 4 runs (49 atoms): 18 to 28 s each on one H100.", "search for sites and paths on the learned potential PET-OMat-S v1.0.0, corrected to the DFT points so far, 3 runs (49 atoms): 80 to 664 s each on 8 vCPUs (AMD EPYC, Intel Xeon).", "r²SCAN+rVV10 points that settle a minimum, and its search for lower states, in the DFT code, 2 runs (49 atoms): 30 to 74 s each on one H100.", "r²SCAN+rVV10 points that settle a saddle, and its search for lower states, in the DFT code (49 atoms): 54 s on one H100.", "r²SCAN+rVV10 single point of a clean slab, with the search for lower states, in the DFT code (48 atoms): 18 s on one H100.", "r²SCAN+rVV10 states of a free atom in the DFT code (1 atoms): 152 s on 8 vCPUs (AMD EPYC).", "r²SCAN+rVV10 single point of a clean slab, for its band edges, in the DFT code (48 atoms): 8 s on one H100.", "r²SCAN+rVV10 single points for the adatom's vibrations in the DFT code, 2 runs (49 atoms): 25 to 29 s each on one H100.", "rev-vdW-DF2 scan of a sheet's lattice constant in the DFT code (3 atoms): 23 s on 8 vCPUs (AMD EPYC).", "rev-vdW-DF2 relaxation of a clean slab, 2 runs (48 atoms): 14 to 92 s each on 16 vCPUs (AMD EPYC, AMD EPYC 9755).", "rev-vdW-DF2 single point of a clean slab, with the search for lower states, in the DFT code (48 atoms): 46 s on 16 vCPUs (AMD EPYC).", "rev-vdW-DF2 states of a free atom in the DFT code (1 atoms): 109 s on 8 vCPUs (AMD EPYC).", "rev-vdW-DF2 points that settle a minimum, and its search for lower states, in the DFT code, 2 runs (49 atoms): 28 to 66 s each on one H100.", "rev-vdW-DF2 points that settle a saddle, and its search for lower states, in the DFT code (49 atoms): 32 s on one H100.", "PBEsol scan of a sheet's lattice constant in the DFT code (3 atoms): 12 s on 8 vCPUs (AMD EPYC).", "PBEsol relaxation of a clean slab, 2 runs (48 atoms): 10 to 62 s each on 16 vCPUs (AMD EPYC, AMD EPYC 9755).", "PBEsol single point of a clean slab, with the search for lower states, in the DFT code (48 atoms): 61 s on 16 vCPUs (Intel Xeon).", "PBEsol states of a free atom in the DFT code (1 atoms): 26 s on 8 vCPUs (AMD EPYC).", "PBEsol points that settle a minimum, and its search for lower states, in the DFT code, 2 runs (49 atoms): 42 to 46 s each on one H100.", "PBEsol points that settle a saddle, and its search for lower states, in the DFT code (49 atoms): 44 s on one H100.", "HSE06+D3(BJ) single point of a clean slab, with the search for lower states, in the DFT code (48 atoms): 33 s on one H100.", "HSE06+D3(BJ) states of a free atom in the DFT code (1 atoms): 49 s on 8 vCPUs (AMD EPYC).", "HSE06+D3(BJ) single point of a clean slab, for its band edges, in the DFT code (48 atoms): 16 s on one H100.", "HSE06+D3(BJ) single points, with the search for lower states, in the DFT code (49 atoms): 75 s on one H100."]}